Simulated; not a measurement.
{"material": "amorphous In₇₀Zn₁₃Hf₁₀Sn₇ oxide", "family": "amorphous oxide semiconductors", "design": {"base": "In", "second": "Zn", "second_percent": 13, "third": "Sn", "third_percent": 7, "fourth": "Hf", "fourth_percent": 10}, "nominal_atomic_percent": {"Hf": 3.97, "In": 27.78, "O": 60.32, "Sn": 2.78, "Zn": 5.16}, "method": "One cell of this glass, which learned potentials quenched from the melt and DFT then relaxed. One cell's values scatter about the glass's. Springs kept the hot anions from pairing. So fast a quench leaves more disorder than a real glass has, and the composition may really crystallise or unmix. VASP then calculated the cells in r²SCAN+rVV10 at one k-point, without spin. A cell counts as relaxed if no force is over 0.15 eV/Å. A learned potential proposes how the ions follow a strain or a field, and directions in which it slides are pinned. That can leave one cell's modulus a fifth too high. The moduli are Voigt's averages, an upper bound. Neighbours are counted within 1.32 times the cation's usual distance to its three nearest anions, and their means are over the cations. The mean bond length averages each kind of bond's median. The formation energy is from the elements' crystals and molecules, whose runs had their own cutoff and k-meshes, with no correction. The electrons' responses are plain r²SCAN's. ε∞ is from our DFT code, by perturbation theory on a 3×3×3 mesh, with the cells as VASP had relaxed them. The ions' part of κ is VASP's, with Born charges from a finite field at one k-point. The spectrum is VASP's, of independent electrons on a 3×3×3 mesh, with the empty bands raised by HSE06's shift. Tauc's line is fitted where α is 30,000 to 200,000 per cm, and no gap is given where it ends well below the cells' lowest transitions. The index is at 633 nm, from our DFT code's ε∞, with that spectrum's dispersion.", "check_against_measurements": {"summary": "Against measurements on dense films and bulk glasses of oxides and oxynitrides, this method's mean error, and its root-mean-square error in a change, were: density 1% low and 5% (45 cases); Young's modulus 18% low and 21% (29 cases); index 1% high and 3% (34 cases); dielectric constant κ 3% low and 37% (76 cases); Tauc gap 13% low and 23% (31 cases, and 1 with no value). Over amorphous materials of all sorts, they were 1% high and 2% for 50 bond lengths, and 1% high and 13% for 53 coordination numbers. No formation energy or thermal conductivity was compared. Those cases had ε∞ from VASP's finite field at one k-point, so the index and κ with our DFT code's ε∞ haven't been compared with measurements.", "properties": {"density": {"bar": "met", "least_change_taken_as_resolved": "12%"}, "Young's modulus": {"bar": "missed, with an error in a change of 21% (23% among films), against a bar of 11% and 64% for predicting no change", "least_change_taken_as_resolved": "26%"}, "refractive index": {"bar": "missed, with an error in a change of 4.1% among films, against a bar of 3.5% and 19% for predicting no change", "least_change_taken_as_resolved": "7%"}, "dielectric constant κ": {"bar": "missed, with an error in a change of 37% (45% among films), against a bar of 15% and 90% for predicting no change", "least_change_taken_as_resolved": "57%"}, "mean bond length": {"bar": "missed, with an error in a change of 2.7% among films, against a bar of 2% and 22% for predicting no change", "least_change_taken_as_resolved": "4%"}, "mean coordination number": {"bar": "missed, with an error in a change of 13% (15% among films), against a bar of 10% and 69% for predicting no change", "least_change_taken_as_resolved": "17%"}}}, "atoms_in_the_cell": {"Hf": 4, "In": 28, "O": 61, "Sn": 3, "Zn": 5}, "density_g_per_cm3": 7.155, "youngs_modulus_gpa": 117.912, "mean_coordination": 5.825, "mean_bond_length_angstrom": 2.14, "formation_energy_ev_per_atom": -1.999, "static_dielectric_constant": 17.473, "refractive_index": 2.161, "bulk_modulus_gpa": 130.276, "shear_modulus_gpa": 43.699, "electronic_dielectric_constant": 4.436, "hse06_gap_between_levels_at_gamma_ev": 2.403, "failures": [], "structure_from_the_learned_potential": {"cubic_cell_side_angstrom": 10.922, "positions_angstrom": {"Hf": [[0.441, 4.89, 7.153], [1.722, 9.171, 0.074], [0.401, 9.637, 7.917], [6.399, 3.899, 3.216]], "In": [[9.33, 2.785, 4.621], [3.006, 6.703, 8.343], [9.258, 3.671, 1.519], [3.82, 3.186, 8.426], [6.438, 4.594, 6.522], [1.02, 3.888, 10.441], [5.692, 7.848, 7.074], [3.826, 6.019, 1.644], [10.612, 6.877, 9.846], [8.344, 10.024, 5.308], [8.903, 1.672, 7.703], [8.743, 6.154, 4.061], [10.404, 0.903, 10.626], [4.563, 0.661, 3.311], [8.862, 7.371, 6.96], [3.77, 1.46, 0.415], [3.186, 10.253, 6.162], [0.489, 6.223, 2.216], [7.394, 6.791, 0.797], [8.064, 9.66, 9.202], [0.717, 7.831, 5.207], [5.047, 8.938, 0.743], [5.632, 4.545, 10.54], [3.411, 5.786, 5.004], [0.446, 10.864, 3.235], [9.328, 9.07, 1.662], [1.538, 3.186, 2.718], [1.454, 2.167, 5.754]], "O": [[0.382, 7.664, 0.712], [8.679, 8.179, 10.809], [6.665, 10.508, 4.024], [5.778, 0.993, 1.403], [0.341, 1.853, 3.94], [1.252, 5.466, 9.084], [6.915, 8.498, 2.007], [1.676, 9.52, 4.123], [8.773, 1.103, 5.746], [5.113, 4.308, 1.658], [5.305, 4.784, 4.597], [10.21, 2.752, 9.247], [7.825, 3.489, 7.804], [3.25, 1.048, 5.014], [10.514, 4.459, 3.062], [7.313, 0.803, 8.779], [10.554, 3.312, 6.198], [7.474, 9.115, 7.236], [0.304, 10.28, 1.218], [4.473, 7.055, 3.445], [1.771, 6.178, 6.468], [1.863, 6.745, 3.736], [9.308, 10.399, 3.309], [7.829, 3.058, 10.914], [1.503, 8.197, 9.257], [7.816, 5.312, 2.245], [10.125, 9.102, 6.088], [7.533, 7.807, 4.785], [6.167, 10.001, 10.235], [4.784, 8.976, 5.519], [3.003, 7.958, 1.14], [7.865, 4.362, 4.817], [5.192, 2.449, 10.079], [9.868, 8.307, 8.541], [5.332, 6.82, 0.418], [4.443, 9.628, 2.716], [4.422, 6.137, 6.788], [1.027, 0.487, 6.952], [7.344, 5.548, 10.019], [3.951, 5.011, 9.454], [0.141, 2.518, 0.991], [2.555, 3.78, 4.525], [10.171, 6.263, 5.688], [5.625, 2.252, 3.934], [8.525, 0.287, 0.61], [1.949, 3.373, 7.418], [3.507, 10.316, 10.89], [2.86, 1.563, 2.237], [5.072, 3.105, 6.859], [7.125, 6.354, 7.255], [9.75, 5.608, 8.256], [3.723, 0.465, 7.911], [8.139, 2.495, 2.872], [2.428, 2.39, 9.972], [4.397, 8.287, 8.637], [1.876, 8.794, 6.764], [1.999, 4.858, 1.366], [9.748, 10.905, 8.713], [10.044, 5.033, 0.026], [9.942, 7.51, 3.028], [1.089, 10.69, 9.692]], "Sn": [[6.855, 1.224, 10.633], [5.906, 8.586, 3.819], [8.731, 4.247, 9.392]], "Zn": [[7.664, 0.584, 2.616], [2.904, 8.42, 3.115], [1.983, 1.096, 8.554], [4.574, 10.164, 9.049], [4.242, 2.863, 5.179]]}}, "structure_relaxed_by_dft": {"cubic_cell_side_angstrom": 10.905, "positions_angstrom": {"Hf": [[0.425, 4.874, 7.146], [1.721, 9.167, 0.079], [0.404, 9.616, 7.896], [6.383, 3.883, 3.21]], "In": [[9.315, 2.771, 4.609], [2.982, 6.711, 8.324], [9.247, 3.665, 1.521], [3.816, 3.173, 8.414], [6.446, 4.581, 6.511], [1.032, 3.895, 10.426], [5.676, 7.84, 7.069], [3.813, 6.011, 1.645], [10.569, 6.881, 9.838], [8.331, 10.008, 5.299], [8.92, 1.689, 7.673], [8.74, 6.126, 4.054], [10.395, 0.912, 10.611], [4.556, 0.652, 3.31], [8.834, 7.354, 6.941], [3.771, 1.464, 0.414], [3.179, 10.233, 6.16], [0.485, 6.215, 2.198], [7.39, 6.777, 0.8], [8.06, 9.657, 9.178], [0.717, 7.802, 5.191], [5.052, 8.926, 0.73], [5.602, 4.558, 10.522], [3.408, 5.766, 4.994], [0.447, 10.844, 3.238], [9.3, 9.066, 1.663], [1.534, 3.174, 2.707], [1.457, 2.162, 5.738]], "O": [[0.385, 7.663, 0.713], [8.675, 8.157, 10.786], [6.648, 10.478, 4.03], [5.788, 0.989, 1.407], [0.334, 1.852, 3.934], [1.229, 5.47, 9.063], [6.928, 8.487, 2.006], [1.674, 9.497, 4.126], [8.728, 1.103, 5.727], [5.088, 4.283, 1.659], [5.304, 4.786, 4.596], [10.223, 2.773, 9.233], [7.812, 3.486, 7.795], [3.237, 1.036, 4.999], [10.492, 4.463, 3.073], [7.325, 0.818, 8.754], [10.515, 3.275, 6.22], [7.456, 9.109, 7.216], [0.315, 10.269, 1.223], [4.478, 7.043, 3.435], [1.761, 6.14, 6.435], [1.867, 6.725, 3.712], [9.292, 10.393, 3.31], [7.849, 3.035, 10.895], [1.494, 8.197, 9.239], [7.792, 5.292, 2.243], [10.118, 9.088, 6.07], [7.524, 7.777, 4.783], [6.167, 9.995, 10.21], [4.771, 8.958, 5.512], [3.004, 7.946, 1.131], [7.853, 4.343, 4.811], [5.195, 2.454, 10.064], [9.842, 8.305, 8.517], [5.329, 6.805, 0.421], [4.443, 9.611, 2.699], [4.399, 6.144, 6.785], [1.042, 0.468, 6.915], [7.329, 5.534, 10.011], [3.912, 5.008, 9.445], [0.147, 2.52, 1.001], [2.546, 3.767, 4.511], [10.155, 6.236, 5.687], [5.62, 2.235, 3.939], [8.527, 0.262, 0.586], [1.941, 3.351, 7.416], [3.505, 10.304, 10.878], [2.858, 1.56, 2.233], [5.07, 3.101, 6.854], [7.101, 6.344, 7.267], [9.719, 5.602, 8.242], [3.707, 0.491, 7.903], [8.117, 2.493, 2.861], [2.426, 2.391, 9.969], [4.393, 8.281, 8.647], [1.887, 8.75, 6.758], [1.996, 4.844, 1.359], [9.751, 10.902, 8.669], [10.028, 5.046, 0.047], [9.928, 7.5, 3.029], [1.084, 10.678, 9.677]], "Sn": [[6.853, 1.222, 10.608], [5.899, 8.564, 3.813], [8.717, 4.242, 9.383]], "Zn": [[7.632, 0.585, 2.616], [2.9, 8.412, 3.104], [1.948, 1.122, 8.541], [4.562, 10.166, 9.032], [4.236, 2.843, 5.181]]}}, "run_times": ["r²SCAN response to a field in our DFT code, 4 runs (100 to 101 atoms): 32 to 34 s each on one H100."]}